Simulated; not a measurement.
{"formula": "La2Ni16In", "space_group": "R3m", "property": "relaxed structure and formation energy", "method": {"name": "r²SCAN", "program": "dft", "known_error": "On magnetic metals in our tests, it missed measured formation enthalpies by 0.08 eV per atom and volumes by 2% on average. Its competing phases and elements may have used any of our builds. Put on one zero, their energies agreed within 0.13 meV per atom in nine of ten, but about one magnetic run in fifty ended in another state."}, "notes": ["A learned potential took the relaxation's first steps, and DFT finished it. No distortion of lower symmetry was looked for, except any that an order of spins or orbitals brings, so the crystal may be unstable against one.", "The hull is built from a list of measured and predicted phases of these elements, in the same method. Most of those were relaxed by a learned potential and then loosely by DFT, which in a few left the potential's cell as it was.", "In our tests the cohesive energies of 22 transition metals missed by 0.4 eV per atom on average, and a compound carries its elements' errors in proportion.", "The states at the Fermi level are averaged over about 0.1 eV.", "A label such as La1 counts that element's sites, in the structure's order.", "The formation energy is relative to double hcp La, ferromagnetic fcc Ni and tetragonal In.", "Our list of phases has no other structure of this formula, so none was compared.", "r²SCAN can give a metal moments that are too large, or that the real one lacks, and can choose the wrong order."], "values": {"formation_energy_eV_per_atom": -0.132, "energy_above_hull_meV_per_atom": 41, "cohesive_energy_eV_per_atom": 4.59, "band_gap_eV": 0.0, "states_at_fermi_level_per_eV_per_atom": 1.01, "unenhanced_sommerfeld_coefficient_mJ_per_K2_per_mol_of_atoms": 2.39, "density_g_per_cm3": 8.85, "volume_Å3_per_atom": 13.15, "magnetic_order": "ferromagnetic", "kind_of_order_is_decided_in_this_method": true, "net_moment_μB_per_formula_unit": 6.33, "dimensions_of_bonding": 3, "is_polar": true, "nearest_neighbours_Å": {"Ni–Ni": 2.38, "Ni–In": 2.45, "La–Ni": 2.82}, "neighbours": {"La1": "18 Ni at 2.98 to 3.33 Å, 1 In at 3.19 Å and 1 La at 3.76 Å", "La2": "19 Ni at 2.82 to 3.21 Å and 1 La at 3.76 Å", "Ni1": "1 In at 2.45 Å, 12 Ni (3 at 2.48, 3 at 2.52 and 6 at 2.84 Å) and 1 La at 2.82 Å", "Ni2": "9 Ni at 2.38 to 2.48 Å, 1 In at 2.64 Å and 2 La at 3.21 and 3.33 Å [icosahedron]", "Ni3": "8 Ni at 2.45 to 2.56 Å, 1 In at 2.65 Å and 3 La (1 at 3.03, 1 at 3.12 and 1 at 3.23 Å) [distorted icosahedron]", "Ni4": "9 Ni at 2.40 to 2.59 Å and 3 La (1 at 3.01, 1 at 3.15 and 1 at 3.19 Å) [distorted icosahedron]", "Ni5": "9 Ni at 2.38 to 2.84 Å, 1 In at 2.73 Å and 2 La at 2.97 and 2.98 Å", "In": "13 Ni at 2.45 to 2.73 Å and 1 La at 3.19 Å"}, "lowest_mixture_of_other_formulas": [{"formula": "LaNi5", "space_group": "P6/mmm", "share_of_atoms": 0.474, "formation_energy_eV_per_atom": -0.235, "structure_is_from": "the Materials Project"}, {"formula": "LaNi9In2", "space_group": "P4/mbm", "share_of_atoms": 0.316, "formation_energy_eV_per_atom": -0.195, "structure_is_from": "the Materials Project"}, {"formula": "Ni", "share_of_atoms": 0.21}], "energy_above_that_mixture_meV_per_atom": 41}, "structure": {"cell": {"a": 8.417, "c": 12.215}, "sites": [["La", "3a", 0, 0, 0], ["La", "3a", 0, 0, 0.3075], ["Ni", "3a", 0, 0, 0.5382], ["Ni", "9b", 0.164, 0.836, 0.4833], ["Ni", "9b", 0.1665, 0.8335, 0.8261], ["Ni", "9b", 0.169, 0.831, 0.141], ["Ni", "18c", -0.0002, 0.2967, 0.6482], ["In", "3a", 0, 0, 0.7389]], "relaxed_in": "r²SCAN", "before_relaxation": {"source": "a calculated one from the Alexandria database", "space_group": "R3m", "cell": {"a": 8.481, "c": 12.356}, "sites": [["La", "3a", 0, 0, 0], ["La", "3a", 0, 0, 0.3085], ["Ni", "3a", 0, 0, 0.5383], ["Ni", "9b", 0.1639, 0.8361, 0.4841], ["Ni", "9b", 0.167, 0.833, 0.8278], ["Ni", "9b", 0.1682, 0.8318, 0.141], ["Ni", "18c", 0.0001, 0.2981, 0.6493], ["In", "3a", 0, 0, 0.7394]]}}, "notes_on_the_results": {"notes": ["The relaxed crystal is itself among the listed phases, one from Alexandria."]}, "run_times": {"relaxation_and_ground_state": ["The learned potential PET-OMat, first guess at the structure, which DFT may not use (19 atoms): 10 s on 4 vCPUs (AMD EPYC).", "r²SCAN single point, 2 runs (19 atoms): 25 s (175 k-points, light settings) and 33 s (50 k-points, spin-polarised) on 4 vCPUs (AMD EPYC).", "r²SCAN single point, 32 runs (spin-polarised): from 14 s (19 atoms, 175 k-points, light settings) to 8.4 min (38 atoms, 200 k-points) on 16 vCPUs, summing to 30 min.", "r²SCAN relaxation, 2 runs (spin-polarised, 5 steps): 35 s (19 atoms, 175 k-points) and 2.6 min (38 atoms, 90 k-points) on 16 vCPUs (AMD EPYC).", "r²SCAN single point with band energies (19 atoms, 400 k-points, bands at 110 k-points, spin-polarised): 74 s on 16 vCPUs (AMD EPYC).", "Together these used 9.4 vCPU-hours."]}}